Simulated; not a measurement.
{"formula": "Sr2DyNbO6", "space_group": "P2_1/c", "property": "point defect", "of": {"defect": "Zr on Dy's site"}, "method": {"name": "r²SCAN supercell at one k-point, searched from several starting structures in PBEsol, corrected for its size, and set against HSE06's band edges", "program": "VASP 6.6.1, with our DFT code for the band edges and the permittivity, and pydefect 0.10.1 for the correction"}, "notes": ["Charges from +1 to −1 were calculated, in a supercell of 80 atoms whose images lie 11.6 Å apart. There, at one mean-value k-point, away from Γ, VASP relaxed eleven defect structures with PBEsol, and then, with r²SCAN, the best at each charge that the defect held. A relaxation stops, often at its first step in the second functional, once it is predicted to gain under 4 meV more in the first or 8 meV in the second, and that gain is counted. One that runs out of steps may have up to 50 meV left. The size correction (after Kumagai and Oba) uses a static permittivity of 29 to 35 by axis.", "Aligned by the mean electrostatic potential, HSE06's valence-band top lies 0.75 eV below r²SCAN's, and its conduction-band bottom 0.32 eV above r²SCAN's, whose gap is 3.80 eV with the supercell's settings. The 4f electrons of Dy are held in the core, so any band edge, level or trapping that they would bring is left out. Unless it is said below, a deep level stays put while those edges move, so its depth changes by that edge's shift.", "Only the nearest neighbours are listed, so longer bonds may be left out. In such a compound of Nb, HSE06's gap may be too wide as well as too narrow, and the levels' depths err with it. The edges' error also passes into the formation energies of charged states, and of those with a shallow or localised carrier.", "The remaining notes are on the crystal's structure and ground state.", "Dy is calculated as trivalent, with its 4f electrons held in the core, so their moment and levels are left out. Its PAW file is pslibrary's, regenerated with an added f projector that was set by agreement with VASP.", "The gap in r²SCAN is usually too narrow, but the 4f levels that are left out, above all Pr's and Tb's, can really lie inside a wide gap, and make the real one narrower still."], "caution": "Some of these results are doubtful; see the notes after them.", "values": {"host_band_gap_eV": 4.87, "stable_charges": [1, 0], "further_charges_may_be_stable": true, "transition_levels": [{"charges": "+1/0", "above_valence_band_eV": 4.34, "below_conduction_band_eV": 0.53, "kind": "electron localised at the defect"}], "formation_energy_with_fermi_level_at_valence_band_top_eV": {"+1": -4.15, "0": 0.19}, "formation_energy_with_fermi_level_in_mid_gap_eV": -1.71, "growth_for_these_energies": {"favours_the_defect": "most", "chemical_potentials_from_elements_at_0_K_eV": {"Zr": -2.6, "Dy": -3.13}, "in_equilibrium_with": ["solid SrNbO₃ from the Materials Project", "solid SrZrO₃ from the Materials Project"]}, "unpaired_electrons_outside_4f_shells": {"+1": 0, "0": 1}, "capture_of_a_carrier": {"charge_before": 0, "captures": "hole", "zero_phonon_line_eV": 4.34, "relaxation_energy_eV": 0.74, "mean_phonon_energy_meV": 81, "huang_rhys_factor": 9.1, "classical_barrier_to_nonradiative_capture_eV": 4.39, "emission_peak_if_radiative_eV": 3.6, "emission_width_at_300_K_eV": 0.6}}, "structure": {"cell": {"a": 5.806, "b": 5.887, "c": 10.067, "beta": 125.01}, "sites": [["Sr", "4e", 0.2583, 0.0375, 0.7496], ["Dy", "2a", 0, 0, 0], ["Nb", "2d", 0.5, 0, 0.5], ["O", "4e", 0.1837, 0.0243, 0.2654], ["O", "4e", 0.2676, 0.6968, 0.0416], ["O", "4e", 0.351, 0.2253, 0.0453]], "relaxed_in": "r²SCAN", "starting_structure": "a calculated one from the Open Quantum Materials Database"}, "ground_state": {"method": "r²SCAN", "program": "our DFT code", "energy_above_hull_meV_per_atom": 0, "magnetic_order_without_4f_moments": "none"}, "notes_on_the_results": {"notes": ["At the level (+1/0) the electron is localised on a single Nb (one with 6 O neighbours). Its energy is taken from the orbital that it fills, in the distorted cell with that orbital empty, since r²SCAN would spread it out, and moves with the conduction-band bottom from r²SCAN to HSE06. It isn't known whether the defect can turn negative, since no starting structure put a second electron into the first one's distortion.", "At a charge of +1, it has 6 O at 2.12 Å, where Dy had 6 O at 2.24 Å. At a charge of 0 the defect has the localised electron. 70% of its orbital is on one Nb. The Nb's 6 bonds to O, of 1.99 to 2.10 Å, lengthen by between 0.01 and 0.07 Å.", "At a charge of 0 the defect can capture a hole from the valence-band top, which frees 4.34 eV. The atoms then move, by 1.6 amu^½ Å in mass-weighted distance, and give 0.74 eV to phonons, so the emission peaks at 3.60 eV. Of that relaxation, 0.34 eV is the correction for the cell's size, mostly for the ions' polarisation beyond it. The motion and its forces are only those within the cell. By the forces that set off that motion, the phonons' mean energy is 81 meV, and so the Huang–Rhys factor is 9.1. That makes the band 0.58 eV wide at half its height in the cold, and 0.60 eV at 300 K. The two states' parabolas cross 4.4 eV up, which is the classical barrier to capture without light. Any error in HSE06's gap passes into these energies. Stiff modes rule the phonons' mean energy, so the Huang–Rhys factor is a lower bound. The hole is taken from its band's edge, though by this method it first traps itself in this crystal, by 0.72 eV, which would lower the zero-phonon line by as much. In our tests in GaN, this method's emission peaks were 0.15 to 0.9 eV too low.", "Where Zr has a partly filled d or f shell, its levels are less sure, since r²SCAN misplaces such a shell. At a charge of −1 the extra electrons spread widely from each of the search's usual starting structures that settled in PBEsol, whose conduction band lies too low. So four distorted starting structures were relaxed again at a k-point where that band lies 0.14 eV higher. None gave a settled structure with those electrons localised in the gap. A DX centre isn't ruled out.", "By this method an electron also traps itself in the perfect crystal, by 0.33 eV, so no more than the rest of its depth binds it to the defect.", "O₂ is taken as no richer than at 1000 K and 1 bar, and all else is at 0 K. With the Fermi level less than 4.15 eV above the valence-band top its energy is below zero, so it would form until it had pushed the Fermi level back."], "on_the_method": {"known_error": "Twenty donors' levels were 0.15 eV from measured ones on average, but the seven deeper than 0.1 eV were 0.4 off and the worst 1.4; formation energies were 0.5 eV off for Schottky and Frenkel pairs, nearly all in halides, and a like calculation of neutral oxygen vacancies was 0.8 eV off."}}, "run_times": {"this_property": ["Our DFT code, r²SCAN single point (20 atoms, 36 k-points): 15 s on 4 vCPUs (AMD EPYC).", "Our DFT code, HSE06 single point with band energies (20 atoms, 24 k-points, bands at 5 k-points): 1.9 min on 16 vCPUs (AMD EPYC).", "Our DFT code, r²SCAN single point with band energies (20 atoms, 64 k-points, bands at 4 k-points): 21 s on 4 vCPUs (AMD EPYC).", "Our DFT code, r²SCAN DFPT Γ-point phonons, permittivity and Born charges with their ground state (20 atoms, 36 k-points, 144-point k-mesh for the field's response in a reduced basis): 8.5 min on 16 vCPUs (AMD EPYC).", "pydefect, finite-size charge corrections, 15 runs: 2 to 3 s each on 4 vCPUs, summing to 42 s.", "Its runs, timed or not, include those on the perfect crystal, and any on an element, but not those behind its hull of competing phases."]}}